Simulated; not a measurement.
{"title": "Dissociative adsorption, on bare Rh(111): AlMe₃ monomer dissociates at its bond to Me", "sort": "dissociative adsorption", "process": "Steps of this sort occur in chemical vapour and atomic layer deposition. These molecules and this surface are one of many combinations that were calculated for comparison, and need not be a working process.", "equation": "AlMe₃ → AlMe₂* + Me*", "notation": "A star marks what is bound to the surface. Me is methyl. AlMe₃ arrives as a monomer. Such compounds can form dimers or chains, and the energies leave out what it takes to part those.", "surface": "bare Rh(111)", "molecules": ["AlMe₃, trimethylaluminium (TMA)"], "series": [{"series": "on several surfaces: AlMe₃ monomer dissociates at its bond to Me", "what_changes": "the surface", "here": "bare Rh(111)"}, {"series": "on bare Rh(111): MMe₃ dissociates at its bond to Me", "what_changes": "the central atom M", "here": "Al (monomer)"}, {"series": "on bare Rh(111): AlL₃ dissociates at its bond to L", "what_changes": "the ligand L", "here": "Me (monomer)"}, {"series": "on bare Rh(111): a precursor of Al dissociates at its bond to Me", "what_changes": "the rest of the precursor", "here": "AlMe₃ monomer"}, {"series": "on bare Rh(111): AlMe₃ monomer loses one Me after another, the first as it arrives from the gas", "what_changes": "the number of ligands already lost", "here": 0}], "method": {"slab": "The slab was cut from the bulk crystal, with 4 atomic layers. The lowest 2 are held at the bulk's places. The cell has r²SCAN+rVV10's own lattice constants. For this record DFT relaxed all but the 32 held atoms of the slab's 64 (Rh₆₄), in a periodic cell of 10.71 by 10.71 Å at 120° (0.99 nm²) that is 25 Å high.", "dft": "Plane-wave PAW DFT in our DFT code, with a cutoff of 510 eV (around which the plane waves fade out), a 3×3 mesh of k-points centred on Γ, Gaussian smearing of 0.2 eV and a dipole correction. Each gas is one molecule in a box, at the same cutoff. Structures were converged on r²SCAN+rVV10's own forces, to 0.03 eV/Å unless a doubt says otherwise, by our optimiser, in which a learned potential only chooses the next point. Each energy is then a single point with a search for lower electronic states, magnetic ones included. That search keeps the metal's magnetic order. The values in rev-vdW-DF2 and RPBE are such single points on r²SCAN+rVV10's structures, and not those methods' own minima or saddles. RPBE has no dispersion term, so can put a state that dispersion binds, as it does a large adsorbed molecule, far too high.", "search": "Paths were searched with the potential PET-MAD (PET-MAD-S 1.6, learned from r²SCAN without spin), with D3(BJ) added. From 4 choices of reacting atoms it relaxed 224 poses with the bonds half made, tried to climb from 32 of them to saddles, and drove the bonds from 20 other starts, and found 31 paths, repeats included. The choices were of these sorts: over one Rh atom; with the molecule's Al brought to a Rh atom bonded to nine Rh, and its C to a Rh atom bonded to nine Rh. A second learned potential made 153 further searches for saddles and relaxed 200 poses of the adsorbed gas. The path that is given began as the second potential's proposal. 8 of the lowest paths were then tried in DFT. The record gives one that runs downhill from the gas if there is one, and otherwise the lowest, preferring those without side reactions. Each saddle has a negative curvature in DFT, and was followed down on both sides. A lower path, or another reaction altogether, may exist. Any barrier between the gas and the path's start wasn't searched for in DFT.", "zero_point_terms": "They are harmonic, from the vibrations of 14 atoms at and around the reacting bonds, with all the others held. Each is for r²SCAN+rVV10's own states, and needn't suit a method whose value is between others.", "warnings": "The optimiser's points go through the program's interface for dynamics, which can warn of a trajectory's energy whenever the search jumps to an unrelated structure. A real change of electronic state at a given structure shows against its single point, and is then listed as a doubt."}, "known_errors": ["This sort of step missed our check against measurements. Against 10 barriers from the gas to the dissociation of H₂, CH₄ and NH₃ on elemental metals, derived from experiments, r²SCAN+rVV10 was off by 0.34 eV on average (55% of their mean size), and too low in 9. Of 24 differences over 0.3 eV between those cases, r²SCAN+rVV10 had the right sign in 24, and was off by 0.26 eV (35%) on average. Most of the references are for a rigid face, where ours relaxes. That of H₂ on Ru is on the way in from the gas, where ours is a later saddle. No precursor was checked.", "In 97 random steps of this kind, searched with one potential, a second search with twice the tries found a path more than 0.1 eV lower, or one with no barrier, in 16, where barriers averaged 0.9 eV. Three slower ones hadn't ended, and neither search can find a mechanism that wasn't among its routes.", "On our structures, mostly of non-metals, VASP's single points repeated 133 of r²SCAN+rVV10's barriers to 0.008 eV on average (1% of their mean size), and 159 reaction energies to 0.012 eV (1%). A finer k-mesh moved such values by under 0.01 eV on average (under 1%), and by 0.17 eV at most.", "Energies are electronic ones, extrapolated to no smearing, with no zero-point, thermal or entropy terms and no spin–orbit coupling. They hold for this slab and coverage, and the slab's size wasn't varied for this case."], "doubts": ["Some of these results are doubtful; see the notes after them."], "reacting_bonds": {"site_and_mechanism": "over one Rh atom", "bonds_to_break": ["Al65–C66"], "pairs_that_the_search_drew_together": ["Al65–Rh55", "C66–Rh55"]}, "outcome": "One saddle was found on the path.", "values": [{"quantity": "barrier", "definition": "The energy of the saddle less that of the path's start.", "eV": {"r²SCAN+rVV10": 0.01, "rev-vdW-DF2": 0.0, "RPBE": 0.03}, "agreement": "The slab's 2 methods with dispersion span 0.01 eV.", "zero_point_term_to_add_eV": {"r²SCAN+rVV10": -0.02}}, {"quantity": "saddle's energy from the gas", "definition": "The energy of the saddle less that of the reactants apart. It's negative where the saddle lies below the gas's level.", "eV": {"r²SCAN+rVV10": -2.59, "rev-vdW-DF2": -2.19, "RPBE": -0.78}, "agreement": "The slab's 2 methods with dispersion agree on the sign, and span 0.40 eV, or 15% of r²SCAN+rVV10's value. RPBE, without dispersion, has the same sign as r²SCAN+rVV10.", "zero_point_term_to_add_eV": {"r²SCAN+rVV10": 0.03}}, {"quantity": "reverse barrier", "definition": "The energy of the saddle less that of the path's end.", "eV": {"r²SCAN+rVV10": 0.04, "rev-vdW-DF2": 0.04, "RPBE": -0.01}, "agreement": "The slab's 2 methods with dispersion span 0.00 eV.", "zero_point_term_to_add_eV": {"r²SCAN+rVV10": 0.01}}, {"quantity": "adsorption energy", "definition": "The energy of the path's start less that of the reactants apart. It's negative where the gas binds, before it reacts. Only places near the reacting sites were searched.", "eV": {"r²SCAN+rVV10": -2.6, "rev-vdW-DF2": -2.2, "RPBE": -0.82}, "agreement": "The slab's 2 methods with dispersion agree on the sign, and span 0.40 eV, or 15% of r²SCAN+rVV10's value. RPBE, without dispersion, has the same sign as r²SCAN+rVV10.", "zero_point_term_to_add_eV": {"r²SCAN+rVV10": 0.04}}, {"quantity": "reaction energy", "definition": "The energy of the path's end less that of the reactants apart. It's negative where the step releases energy. The product is the minimum in which this path ends, and may not be the lowest.", "eV": {"r²SCAN+rVV10": -2.62, "rev-vdW-DF2": -2.23, "RPBE": -0.77}, "agreement": "The slab's 2 methods with dispersion agree on the sign, and span 0.39 eV, or 15% of r²SCAN+rVV10's value. RPBE, without dispersion, has the same sign as r²SCAN+rVV10.", "zero_point_term_to_add_eV": {"r²SCAN+rVV10": 0.02}}], "rate_constants": {"about": "log₁₀ of rates in s⁻¹ over one saddle at one site, by harmonic transition-state theory. Each takes its method's energies, and r²SCAN+rVV10's quantum vibrations of the atoms that the zero-point terms cover, with those under 50 cm⁻¹ raised to that. The spread is that of the methods with dispersion. It isn't the whole error, since tunnelling, other paths, anharmonic motion and the other atoms' entropy are left out. None is given where a barrier is too low for the theory, or from a molecule that the method binds by under 3kT. They haven't been checked against measurements, and aren't rates of growth or etching.", "tables": [{"of": "Backwards from the path's end over the saddle.", "rates": [{"celsius": 100, "log10_per_second": {"r²SCAN+rVV10": null, "rev-vdW-DF2": 12.0, "RPBE": null}}]}]}, "notes": ["A separate search over sites and conformers found no product of this equation alone that lies more than 0.05 eV below this path's.", "In rev-vdW-DF2 the atoms' moments differ much from r²SCAN+rVV10's in the surface before the step, the path's start, the saddle and the path's end.", "In RPBE the atoms' moments differ much from r²SCAN+rVV10's in the surface before the step, the path's start, the saddle and the path's end."], "states": {"about": "All of these are r²SCAN+rVV10's, unless a key names another method. An atom's number is its place in the cell, and a bonded neighbour is any atom within about 1.3 times the sum of the covalent radii, which at a saddle can be a mere contact. Energies count from the surface before the step, with any arriving gas far away. An imaginary wavenumber is from DFT's curvature along a direction that the optimiser's model gave, so its size is a lower limit. Atoms' moments are Hirshfeld's. Where a molecule has no bound empty level, its LUMO is a state of its box. A d band's centre is taken from 10 eV below the Fermi level to 5 eV above. The dipole is the whole cell's, and is positive where its positive end is on top.", "in_order": [{"state": "the surface before the step", "is": "a minimum", "bonded_neighbours_Å": {"Rh55": "9 Rh at 2.66 to 2.68"}, "bader_charges_e": {"Rh55": -0.05}, "moments_muB": {"cell": 0.5, "Rh55": -0.46}, "work_function_eV": 5.22, "d_band_centres_from_the_fermi_level_eV": {"Rh55": -1.95}, "cell's_moment_by_method_muB": {"r²SCAN+rVV10": 0.5, "rev-vdW-DF2": 0.0, "RPBE": 0.0}, "dipole_e_Å": 0.01}, {"state": "the arriving gas", "is": "a molecule of AlC₃H₉", "lengths_Å": {"Al65–C66": 1.95}, "bonded_neighbours_Å": {"Al65": "C66 1.95, C70 1.95, C74 1.95", "C66": "H69 1.09, H68 1.09, H67 1.10, Al65 1.95"}, "bader_charges_e": {"Al65": 2.35, "C66": -0.75}, "homo_lumo_gap_eV": {"r²SCAN+rVV10": 5.74}}, {"state": "the path's start", "is": "a minimum", "energy_eV": -2.6, "lengths_Å": {"Al65–C66": 2.3, "Al65–Rh55": 2.47, "C66–Rh55": 2.15}, "bonded_neighbours_Å": {"Rh55": "C66 2.15, Al65 2.47, 9 Rh at 2.66 to 2.81", "Al65": "C70 1.95, C74 2.28, C66 2.30, Rh51 2.45, Rh55 2.47, Rh56 2.47", "C66": "H69 1.09, H68 1.10, H67 1.11, Rh55 2.15, Al65 2.30"}, "bader_charges_e": {"Rh55": -0.18, "Al65": 2.29, "C66": -0.39, "sum over the atoms from the gas": 0.81}, "moments_muB": {"cell": 1.31, "Rh55": -0.1, "Al65": 0.0, "C66": 0.0}, "work_function_eV": 4.56, "dipole_e_Å": 0.37, "other_bonds_since_the_reactants": "Rh51–Al65, Rh56–Al65 and Rh56–C74 formed"}, {"state": "the saddle", "is": "a saddle", "energy_eV": -2.59, "lengths_Å": {"Al65–C66": 2.5, "Al65–Rh55": 2.46, "C66–Rh55": 2.13}, "imaginary_wavenumber_per_cm": 66, "bonded_neighbours_Å": {"Rh55": "C66 2.13, Al65 2.46, 9 Rh at 2.64 to 2.81", "Al65": "C70 1.95, C74 2.29, C66 2.50, Rh51 2.43, Rh55 2.46, Rh56 2.48", "C66": "H69 1.09, H67 1.10, H68 1.11, Rh55 2.13, Al65 2.50"}, "bader_charges_e": {"Rh55": -0.24, "Al65": 2.26, "C66": -0.29, "sum over the atoms from the gas": 0.86}, "moments_muB": {"cell": 1.36, "Rh55": -0.11, "Al65": 0.0, "C66": -0.01}, "work_function_eV": 4.56, "dipole_e_Å": 0.37, "other_bonds_since_the_reactants": "Rh51–Al65, Rh56–Al65 and Rh56–C74 formed"}, {"state": "the path's end", "is": "a minimum", "energy_eV": -2.62, "lengths_Å": {"Al65–C66": 2.88, "Al65–Rh55": 2.48, "C66–Rh55": 2.12}, "bonded_neighbours_Å": {"Rh55": "C66 2.12, Al65 2.48, 9 Rh at 2.63 to 2.80", "Al65": "C70 1.95, C74 2.29, Rh51 2.40, Rh55 2.48, Rh56 2.48", "C66": "H69 1.09, H67 1.10, H68 1.16, Rh55 2.12, Rh59 2.35"}, "bader_charges_e": {"Rh55": -0.27, "Al65": 2.22, "C66": -0.26, "sum over the atoms from the gas": 0.88}, "moments_muB": {"cell": 1.56, "Rh55": -0.11, "Al65": 0.0, "C66": 0.0}, "work_function_eV": 4.51, "dipole_e_Å": 0.4, "other_bonds_since_the_reactants": "Rh51–Al65, Rh56–Al65, Rh56–C74, Rh59–C66 and Rh59–H68 formed"}]}, "structures": {"about": "Positions in Å of the reacting groups and the atoms that hold them, with the vacuum along +z. The slab is periodic in its plane, so two bonded atoms may be printed a cell apart. The minima and saddles are r²SCAN+rVV10's.", "the path's start": "Rh51 2.64 1.52 12.49; Rh55 5.41 1.52 12.70; Rh56 4.02 3.92 12.70; Rh59 8.06 1.55 12.49; Al65 3.87 2.23 14.49; C66 5.97 1.34 14.77; H67 5.76 2.11 15.54; H68 7.06 1.39 14.71; H69 5.69 0.37 15.19; C70 3.04 1.75 16.19; H71 2.98 0.66 16.28; H72 2.02 2.14 16.24; H73 3.58 2.13 17.06; C74 4.13 4.48 14.78; H75 4.80 3.98 15.50; H76 4.60 5.47 14.69; H77 3.16 4.62 15.26", "the saddle": "Rh51 2.64 1.52 12.50; Rh55 5.43 1.52 12.68; Rh56 4.02 3.92 12.70; Rh59 8.06 1.56 12.50; Al65 3.89 2.19 14.48; C66 6.26 1.42 14.64; H67 6.11 2.27 15.32; H68 7.37 1.40 14.54; H69 6.00 0.49 15.15; C70 3.37 1.63 16.27; H71 3.31 0.54 16.31; H72 2.38 2.01 16.51; H73 4.06 1.96 17.05; C74 4.12 4.45 14.79; H75 4.82 3.96 15.49; H76 4.53 5.46 14.71; H77 3.14 4.54 15.28", "the path's end": "Rh51 2.64 1.52 12.49; Rh55 5.43 1.53 12.67; Rh56 4.02 3.92 12.71; Rh59 8.06 1.56 12.55; Al65 3.85 2.17 14.46; C66 6.64 1.48 14.41; H67 6.52 2.37 15.04; H68 7.80 1.41 14.37; H69 6.40 0.59 15.00; C70 3.69 1.57 16.31; H71 3.66 0.48 16.33; H72 2.76 1.93 16.75; H73 4.51 1.90 16.94; C74 4.13 4.42 14.80; H75 4.94 4.01 15.42; H76 4.37 5.48 14.72; H77 3.19 4.37 15.37"}, "notes_on_the_results": {"doubts": ["In r²SCAN+rVV10 this slab is slightly lower with weak magnetic moments, which are probably an artefact of the functional."]}, "run_times": ["search for the step's paths with the learned potential PET-MAD and D3(BJ) (77 atoms): 2,350 s on 16 vCPUs (AMD EPYC).", "first guesses at the step's saddles with the learned potential PET-MAD and D3(BJ) (77 atoms): 251 s on 16 vCPUs (Intel Xeon).", "searches for saddles and their ends with a learned potential, and not DFT, 3 runs (77 atoms): 18 to 51 s each on one shared H100.", "turning groups about their bonds, with no energies: 2 s on 4 vCPUs (AMD EPYC).", "relaxations with a learned potential, and not DFT, 2 runs (77 atoms): 28 to 45 s each on one shared H100.", "checks of the proposed structures with the learned potential PET-MAD and D3(BJ), 2 runs (77 atoms): 15 to 140 s each on 8 vCPUs (AMD EPYC).", "r²SCAN+rVV10 relaxation in our DFT code, with the learned potential PET-MAD choosing the steps, 10 runs (64 to 77 atoms): 170 to 2,316 s each on 16 vCPUs (AMD EPYC, Intel Xeon).", "r²SCAN+rVV10 single point in our DFT code, with a search for lower electronic states, 13 runs (64 to 77 atoms): 376 to 2,194 s each on 16 vCPUs (AMD EPYC, AMD EPYC 9755, Intel Xeon).", "r²SCAN+rVV10 relaxation of a molecule in our DFT code, with the learned potential PET-MAD choosing the steps (13 atoms): 20 s on 8 vCPUs (AMD EPYC).", "r²SCAN+rVV10 single point of a molecule in our DFT code, with a search for lower electronic states (13 atoms): 33 s on 8 vCPUs (AMD EPYC).", "r²SCAN+rVV10 search for saddles and their ends in our DFT code, with the learned potential PET-MAD choosing the steps (77 atoms): 12,138 s on 16 vCPUs (Intel Xeon).", "search for the lowest product with the learned potential PET-MAD and D3(BJ) (77 atoms): 290 s on 16 vCPUs (Intel Xeon).", "rev-vdW-DF2 single point of a molecule in our DFT code, with a search for lower electronic states (13 atoms): 16 s on 8 vCPUs (AMD EPYC).", "RPBE single point of a molecule in our DFT code, with a search for lower electronic states (13 atoms): 9 s on 8 vCPUs (AMD EPYC).", "rev-vdW-DF2 single point in our DFT code, with a search for lower electronic states (64 atoms): 252 s on 16 vCPUs (AMD EPYC).", "RPBE single point in our DFT code, with a search for lower electronic states (64 atoms): 229 s on 16 vCPUs (AMD EPYC).", "rev-vdW-DF2 single points on 3 structures in our DFT code, with a search for lower electronic states (77 atoms): 888 s on 16 vCPUs (AMD EPYC).", "RPBE single points on 3 structures in our DFT code, with a search for lower electronic states (77 atoms): 848 s on 16 vCPUs (Intel Xeon).", "r²SCAN+rVV10 force constants by finite differences in our DFT code, 4 runs (64 to 77 atoms): 913 to 16,129 s each on 16 vCPUs (AMD EPYC, Intel Xeon).", "r²SCAN+rVV10 force constants by finite differences in our DFT code (13 atoms): 259 s on 8 vCPUs (AMD EPYC)."]}